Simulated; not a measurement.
{"formula": "Ca6InO8", "space_group": "Fm-3m", "property": "magnetic moments under pressure", "method": {"name": "r²SCAN, from cells of slightly less and more volume with the shape and atoms relaxed, at 0 K", "program": "dft", "known_error": "In our tests of r²SCAN on three strongly magnetic metals, the net moment's fall with pressure was within 12% of the measured one in two of them, but three times too small in YFe₂, and in 29 crystals whose d ln m/d ln V was 1 or more, another meta-GGA found no magnetic order in half, and typically differed by a factor of two in the rest."}, "notes": ["The remaining notes are on the crystal's structure and ground state.", "Without a U, r²SCAN can turn an insulating oxide or halide with moments into a metal.", "r²SCAN can give a metal moments that are too large, or that the real one lacks, and can choose the wrong order."], "caution": "The crystal's structure or ground state is in some doubt; see the notes after the results.", "values": {"log_moment_slope_with_log_volume": 0.12, "hydrostatic_bulk_modulus_GPa": 105}, "structure": {"cell": {"a": 9.539}, "sites": [["Ca", "24d", 0, 0.25, 0.25], ["In", "4a", 0, 0, 0], ["O", "8c", 0.25, 0.25, 0.25], ["O", "24e", 0.2278, 0, 0]], "relaxed_in": "r²SCAN", "starting_structure": "a calculated one from the Alexandria database"}, "ground_state": {"method": "r²SCAN", "program": "dft", "energy_above_hull_meV_per_atom": 80, "magnetic_order": "ferromagnetic", "kind_of_order_is_decided_in_this_method": false}, "notes_on_the_results": {"notes": ["With 2% less and more volume (steps of 0.02 in ln V), and the shape and atoms relaxed, in the same magnetic order, the pressure changes by +2.18 and −2.01 GPa, which is a bulk modulus of 105 GPa.", "The integral of the spin density's size, which is 0.08 μB per atom, changes by −0.24% when squeezed and by +0.25% when stretched, so d ln m/d ln V is 0.12. The net moment doesn't change.", "The remaining notes are on the crystal's structure and ground state.", "The magnetic order is undecided, since the lowest states are too close to rank with confidence.", "The ground state's Fermi level lies about 0.2 eV below a gap of about 3.8 eV, with 1 hole between them for every 15 atoms."]}, "run_times": {"this_property": ["r²SCAN relaxation in a fixed cell, 3 runs (15 atoms, 432 k-points, spin-polarised): from 12 s to 13 s (both of those: 3 steps) on 16 vCPUs (AMD EPYC), summing to 38 s."]}}